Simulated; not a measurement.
{"formula": "Sr6Co3ScO12", "space_group": "P1", "property": "electric field gradients and quadrupole couplings", "method": {"name": "r²SCAN+U (U = 2.3 eV on Co)", "program": "dft", "known_error": "In our tests on 74 crystals, none a known magnet or with a U, 83 quadrupole couplings lay typically 10% from the measured ones, but small ones can be far off, and in four salts with nearly degenerate d orbitals Fe's Mössbauer splittings were mostly 1.6 to 3 times too large."}, "notes": ["The gradients are for atoms at rest. Vzz is the tensor's principal value of largest size. A coupling is the size of eQVzz/h, for the isotope's tabulated quadrupole moment Q (Stone, IAEA, INDC(NDS)-0833, 2021). A site's number counts its element's sites in the structure's order.", "The gradients are those of the magnetic state, whose order, uneven filling of the orbitals or slight distortion can give a site a gradient or an asymmetry that the structure's symmetry forbids. Where it makes a site's atoms differ, the largest is given. An NQR line leaves out the hyperfine field of that order, which would split it.", "The remaining notes are on the crystal's structure and ground state.", "In our tests on oxides, the gap in r²SCAN with a U missed measured ones by 0.5 eV on average, and was about as often too wide as too narrow.", "r²SCAN+U can choose the wrong magnetic order, or give one to a crystal that really has none.", "With a U, an order of the d orbitals can distort a crystal far more than it really does."], "caution": "The crystal's structure or ground state is in some doubt; see the notes after the results.", "values": {"sites": {"Sr1": {"Vzz_1e21_V_per_m2": 6.66, "asymmetry": 0.2, "isotope": "87Sr", "quadrupole_coupling_size_MHz": 49.1, "highest_NQR_line_MHz": 8.15}, "Sr2": {"Vzz_1e21_V_per_m2": 5.61, "asymmetry": 0.66, "isotope": "87Sr", "quadrupole_coupling_size_MHz": 41.4, "highest_NQR_line_MHz": 6.65}, "Sr3": {"Vzz_1e21_V_per_m2": 7.03, "asymmetry": 0.13, "isotope": "87Sr", "quadrupole_coupling_size_MHz": 51.9, "highest_NQR_line_MHz": 8.63}, "Sr4": {"Vzz_1e21_V_per_m2": 5.48, "asymmetry": 0.79, "isotope": "87Sr", "quadrupole_coupling_size_MHz": 40.4, "highest_NQR_line_MHz": 6.38}, "Sr5": {"Vzz_1e21_V_per_m2": 7.41, "asymmetry": 0.09, "isotope": "87Sr", "quadrupole_coupling_size_MHz": 54.6, "highest_NQR_line_MHz": 9.1}, "Sr6": {"Vzz_1e21_V_per_m2": 5.66, "asymmetry": 0.58, "isotope": "87Sr", "quadrupole_coupling_size_MHz": 41.7, "highest_NQR_line_MHz": 6.76}, "Co1": {"Vzz_1e21_V_per_m2": 1.46, "asymmetry": 0.33, "isotope": "59Co", "quadrupole_coupling_size_MHz": 14.8, "highest_NQR_line_MHz": 3.13}, "Co2": {"Vzz_1e21_V_per_m2": 1.48, "asymmetry": 0.26, "isotope": "59Co", "quadrupole_coupling_size_MHz": 15.0, "highest_NQR_line_MHz": 3.19}, "Co3": {"Vzz_1e21_V_per_m2": 13.8, "asymmetry": 0.09, "isotope": "59Co", "quadrupole_coupling_size_MHz": 140, "highest_NQR_line_MHz": 30.1}, "Sc": {"Vzz_1e21_V_per_m2": -6.59, "asymmetry": 0.03, "Vzz_axis": "at 45° to its shortest bond (to O)", "isotope": "45Sc", "quadrupole_coupling_size_MHz": 35.1, "highest_NQR_line_MHz": 7.51}, "O1": {"Vzz_1e21_V_per_m2": -6.36, "asymmetry": 0.61, "isotope": "17O", "quadrupole_coupling_size_MHz": 3.94, "highest_NQR_line_MHz": 1.11}, "O2": {"Vzz_1e21_V_per_m2": -6.73, "asymmetry": 0.51, "isotope": "17O", "quadrupole_coupling_size_MHz": 4.17, "highest_NQR_line_MHz": 1.19}, "O3": {"Vzz_1e21_V_per_m2": 6.24, "asymmetry": 0.1, "isotope": "17O", "quadrupole_coupling_size_MHz": 3.86, "highest_NQR_line_MHz": 1.16}, "O4": {"Vzz_1e21_V_per_m2": -6.13, "asymmetry": 0.32, "isotope": "17O", "quadrupole_coupling_size_MHz": 3.8, "highest_NQR_line_MHz": 1.12}, "O5": {"Vzz_1e21_V_per_m2": 5.95, "asymmetry": 0.1, "isotope": "17O", "quadrupole_coupling_size_MHz": 3.68, "highest_NQR_line_MHz": 1.1}, "O6": {"Vzz_1e21_V_per_m2": 5.97, "asymmetry": 0.12, "isotope": "17O", "quadrupole_coupling_size_MHz": 3.69, "highest_NQR_line_MHz": 1.11}, "O7": {"Vzz_1e21_V_per_m2": 6.1, "asymmetry": 0.12, "isotope": "17O", "quadrupole_coupling_size_MHz": 3.78, "highest_NQR_line_MHz": 1.13}, "O8": {"Vzz_1e21_V_per_m2": 6.06, "asymmetry": 0.09, "isotope": "17O", "quadrupole_coupling_size_MHz": 3.75, "highest_NQR_line_MHz": 1.12}, "O9": {"Vzz_1e21_V_per_m2": -5.65, "asymmetry": 0.44, "isotope": "17O", "quadrupole_coupling_size_MHz": 3.5, "highest_NQR_line_MHz": 1.01}, "O10": {"Vzz_1e21_V_per_m2": 6.26, "asymmetry": 0.11, "isotope": "17O", "quadrupole_coupling_size_MHz": 3.88, "highest_NQR_line_MHz": 1.16}, "O11": {"Vzz_1e21_V_per_m2": -6.78, "asymmetry": 0.38, "isotope": "17O", "quadrupole_coupling_size_MHz": 4.2, "highest_NQR_line_MHz": 1.23}, "O12": {"Vzz_1e21_V_per_m2": -5.94, "asymmetry": 0.59, "isotope": "17O", "quadrupole_coupling_size_MHz": 3.68, "highest_NQR_line_MHz": 1.04}}}, "structure": {"cell": {"a": 6.563, "b": 6.576, "c": 6.587, "alpha": 93.36, "beta": 93.43, "gamma": 93.48}, "sites": [["Sr", "1a", 0, 0, 0], ["Sr", "1a", 0.1294, 0.8692, 0.5035], ["Sr", "1a", 0.3663, 0.3647, 0.266], ["Sr", "1a", 0.4982, 0.2353, 0.7648], ["Sr", "1a", 0.6316, 0.7346, 0.6346], ["Sr", "1a", 0.8701, 0.4957, 0.1319], ["Co", "1a", 0.2476, 0.6141, 0.8838], ["Co", "1a", 0.752, 0.1164, 0.3846], ["Co", "1a", 0.9969, 0.3717, 0.6306], ["Sc", "1a", 0.4996, 0.8657, 0.134], ["O", "1a", 0.0316, 0.2066, 0.3488], ["O", "1a", 0.1568, 0.3349, 0.9172], ["O", "1a", 0.2143, 0.7084, 0.1668], ["O", "1a", 0.2752, 0.5183, 0.6035], ["O", "1a", 0.3427, 0.8975, 0.8473], ["O", "1a", 0.4678, 0.0234, 0.4205], ["O", "1a", 0.5319, 0.5798, 0.9759], ["O", "1a", 0.6564, 0.1519, 0.1018], ["O", "1a", 0.7224, 0.3972, 0.4798], ["O", "1a", 0.7849, 0.8328, 0.2919], ["O", "1a", 0.8452, 0.0866, 0.6641], ["O", "1a", 0.9672, 0.6483, 0.7919]], "relaxed_in": "r²SCAN+U (U = 2.3 eV on Co)", "starting_structure": "a guess, made by putting other elements into another crystal's structure, and relaxing or resizing it with learned potentials"}, "ground_state": {"method": "r²SCAN+U", "program": "dft", "energy_above_hull_meV_per_atom": 1, "magnetic_order": "antiferromagnetic", "kind_of_order_is_decided_in_this_method": false}, "notes_on_the_results": {"notes": ["The remaining notes are on the crystal's structure and ground state.", "The crystal's structure is within 0.1 Å of space group R32.", "The crystal's relaxation began in space group R32 with 22 atoms in the primitive cell, and didn't keep that symmetry.", "The electrons with a U may settle in several states, and this is the lowest that a search found in this cell."]}, "run_times": {"this_property": ["r²SCAN+U single point with electric field gradients (44 atoms, 64 k-points, spin-polarised): 6.5 min on 16 vCPUs (AMD EPYC)."]}}